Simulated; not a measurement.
{"formula": "Zr2Ag3In3", "space_group": "Pmmm", "property": "plasma frequency and Fermi velocity", "method": {"name": "r²SCAN", "program": "The DFT code and BoltzTraP2 26.3.1", "known_error": "In our tests on 28 metals, its plasma frequencies missed the measured ones by 13% in the median and were mostly too high, most of all in the magnets Fe and FeSn, at 1.7 and 2.6 times the measured."}, "notes": ["BoltzTraP2 interpolated the bands from 544 irreducible k-points. The sums over the Fermi surface are at 300 K, without spin–orbit coupling. The plasma frequency is Drude's, unscreened. All electrons are taken to have one mean free path λ, which isn't calculated. Correlations that make electrons heavier are left out."], "structure": {"cell": {"a": 4.408, "b": 4.481, "c": 8.264}, "sites": [["Zr", "2q", 0, 0, 0.2505], ["Ag", "1e", 0, 0.5, 0], ["Ag", "2t", 0.5, 0.5, 0.2413], ["In", "1b", 0.5, 0, 0], ["In", "1d", 0.5, 0, 0.5], ["In", "1g", 0, 0.5, 0.5]], "relaxed_in": "r²SCAN", "starting_structure": "a calculated one from the Alexandria database"}, "values": {"plasma_frequency_eV": 3.59, "rms_fermi_velocity_1e5_m_per_s": 4.15, "resistivity_times_mean_free_path_1e-16_ohm_m2": 17.2, "lowest_plasma_frequency_eV": 3.29, "highest_plasma_frequency_eV": 3.87, "resistivity_times_mean_free_path_along_best_axis_1e-16_ohm_m2": 15.5, "resistivity_times_mean_free_path_along_worst_axis_1e-16_ohm_m2": 18.9}, "ground_state": {"method": "r²SCAN", "program": "dft", "energy_above_hull_meV_per_atom": 70, "magnetic_order": "none"}, "notes_on_the_results": {"notes": ["The plasma frequency is 3.87 eV along a, 3.59 along c and 3.29 along b, with a root mean square of 3.59. On their own k-mesh, these sums have 0.58 states per eV and atom at the Fermi level.", "The resistivity times λ is 15.5 × 10⁻¹⁶ Ω m² along a, 17.4 along c and 18.9 along b, with a harmonic mean of 17.2."]}, "run_times": {"this_property": ["r²SCAN single point with band energies (8 atoms, 280 k-points, bands at 92 k-points): 18 s on 4 vCPUs (AMD EPYC).", "r²SCAN single point with band energies, 4 runs (8 atoms, 280 k-points): from 8 s (bands at 234 k-points) to 13 s (bands at 544 k-points) on 16 vCPUs (AMD EPYC), summing to 44 s.", "BoltzTraP2, band interpolation and Boltzmann transport, 3 runs (8 atoms, 6 bands): from 4 s (92 irreducible k-points) to 7 s (544 irreducible k-points) on 4 vCPUs (AMD EPYC), summing to 16 s.", "Together these used 14 vCPU-minutes."]}}